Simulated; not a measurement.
{"formula": "Fe2TiO4", "space_group": "Imma", "property": "relaxed structure and ground state", "method": {"name": "RPBE", "program": "dft", "in_general": "The crystal is relaxed with density functional theory in a plane-wave PAW code, using RPBE, a GGA functional, with spin. DFT starts from a learned potential's guess (PET-MAD or PET-OMat) where that lies near the starting structure, and from the starting structure too where the guess goes far. A few collinear magnetic orders are tried wherever a moment survives, and the relaxation keeps the starting symmetry unless such an order lowers it. All this is at 0 K, for perfectly ordered crystals, without zero-point energy, spin–orbit coupling, a Hubbard U or long-range dispersion forces.", "caveats": ["The ground state's runs didn't search the filling of the open d or f shell, so a state of lower energy, perhaps with a gap, may have been missed.", "The real crystal is a cubic inverse spinel, with Ti and Fe mixed on the octahedral sites. This is an ordered model of it, in Imma, whose a and b axes lie at 45° to the cube's."]}, "values": {"volume_Å3_per_atom": 11.19, "density_g_per_cm3": 4.74, "formation_energy_eV_per_atom": -1.693, "band_gap_eV": 0.0, "magnetic_order": "ferrimagnetic", "net_spin_moment_μB_per_formula_unit": 0.0, "largest_atomic_spin_moment_μB": 3.31}, "structure": {"cell": {"a": 5.939, "b": 6.065, "c": 8.701}, "sites": [["Fe", "4c", 0.25, 0.25, 0.25], ["Fe", "4e", 0, 0.25, 0.6358], ["Ti", "4a", 0, 0, 0], ["O", "8h", 0, 0.008, 0.2312], ["O", "8i", 0.2316, 0.25, 0.003]], "relaxed_in": "RPBE", "starting_structure": "a guess, made by putting its elements into the structure of NiFe2O4 from the Materials Project", "before_relaxation": {"space_group": "Imma", "cell": {"a": 6.054, "b": 6.057, "c": 8.507}, "sites": [["Fe", "4c", 0.25, 0.25, 0.25], ["Fe", "4e", 0, 0.25, 0.6225], ["Ti", "4a", 0, 0, 0], ["O", "8h", 0, 0.0135, 0.2477], ["O", "8i", 0.2404, 0.25, 0.0084]]}}, "notes_on_the_results": {"notes": ["Relaxed Fe₂TiO₄: space group Imma, 14 atoms in the primitive cell, 11.19 Å³ per atom, 4.74 g/cm³", "Neighbours: Fe1 has 6 O (4 at 2.09 and 2 at 2.15 Å) [FeO₆ octahedron, angles 83 to 97°]. Fe2 has 4 O (2 at 1.95 and 2 at 2.00 Å) [FeO₄ tetrahedron]. Ti has 6 O (2 at 2.01 and 4 at 2.05 Å) [TiO₆ octahedron, angles 84 to 96°]. O1 has 3 Fe (1 at 1.95 and 2 at 2.09 Å) and 1 Ti at 2.01 Å. O2 has 2 Fe at 2.00 and 2.15 Å and 2 Ti at 2.05 Å. The shortest Fe–Fe distance is 2.97 Å, Ti–Ti 3.03 Å and Fe–Ti 3.04 Å.", "DFT ends in this structure both from the starting structure and from a learned potential's guess.", "Formation energy: −1.693 eV per atom, from ferromagnetic bcc Fe (space group Im-3m), hcp Ti (space group P6_3/mmc) and O₂ molecules.", "Magnetism: ferrimagnetic, with no net moment. Spins are parallel out to 2.97 Å, and opposed in all of the Fe1–Fe2 pairs at 3.52 Å and in none of the Fe2–Fe2 pairs at 3.57 Å. The moments within atomic spheres, whose radii are about 0.4 of each atom's shortest bond and so grow with it, are Fe1 3.31, Fe2 −3.18, Ti 0.05 μB.", "This is the lowest state found from 14 collinear starts. On the structure relaxed from parallel spins, rougher runs with fewer k-points give the states these energies in meV per Fe, by the share of pairs that are opposed: this order (none of Fe1–Fe1 at 3.01 Å, all of Fe1–Fe2 at 3.53 Å and all at 3.67 Å), −31; none of Fe1–Fe1 at 3.01 Å, half of Fe1–Fe2 at 3.53 Å and all at 3.67 Å, −17.6; none of Fe1–Fe1 at 3.01 Å, all of Fe1–Fe2 at 3.53 Å and none at 3.67 Å, −14.9; all of Fe1–Fe1 at 3.01 Å, half of Fe1–Fe2 at 3.53 Å and half at 3.67 Å, −0.8; parallel, 0. With each relaxed and with the full k-points, this state lies 44 meV per Fe below parallel spins. The list leaves out further states, from −14.0 up.", "Band gap (RPBE): none, so it is a metal. The density of states at the Fermi level, averaged over about 0.1 eV, is 1.01 per eV per atom. Its spin polarisation is 19%, in favour of the spin of the positive moments."]}, "run_times": {"this_calculation": ["The learned potential PET-OMat, first guess at the structure, which DFT may not use (14 atoms): 14 s on 4 vCPUs (AMD EPYC).", "RPBE single point, 12 runs: from 4 s (14 atoms, 5×5×5 k-mesh, light settings) to 2.0 min (28 atoms, 64 k-points, spin-polarised, light settings) on 4 vCPUs (Intel Xeon), summing to 9.0 min.", "RPBE single point, 7 runs (spin-polarised): from 20 s to 74 s (both of those: 28 atoms, 64 k-points, light settings) on 16 vCPUs (Intel Xeon), summing to 5.0 min.", "RPBE relaxation, 3 runs (14 atoms, spin-polarised): from 32 s (5×5×5 k-mesh, 7 steps) to 2.1 min (245 k-points, 7 steps) on 16 vCPUs (Intel Xeon), summing to 3.3 min.", "RPBE single point with band energies (14 atoms, 576 k-points, bands at 244 k-points, spin-polarised): 36 s on 16 vCPUs (Intel Xeon).", "Together these used 3.0 vCPU-hours."]}}